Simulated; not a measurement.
{"formula": "La4Sb3N2", "space_group": "C2/m", "property": "relaxed structure and formation energy", "method": {"name": "r²SCAN+rVV10", "program": "dft"}, "notes": ["A learned potential took the relaxation's first steps, and DFT finished it. No distortion of lower symmetry was looked for, except any that an order of spins or orbitals brings, so the crystal may be unstable against one.", "The values with spin–orbit coupling rest on a further run, with no atom moved. All the others leave it out.", "The hull is built from a list of measured and predicted phases of these elements, in the same method. Most of those were relaxed by a learned potential and then loosely by DFT, which in a few left the potential's cell as it was.", "The states at the Fermi level are averaged over about 0.1 eV.", "A label such as La1 counts that element's sites, in the structure's order.", "The formation energy is relative to double hcp La, rhombohedral Sb and N₂ molecules.", "Our list of phases has no other structure of this formula, so none was compared."], "values": {"formation_energy_eV_per_atom": -1.342, "energy_above_hull_meV_per_atom": 88, "cohesive_energy_eV_per_atom": 5.22, "band_gap_eV": 0.0, "states_at_fermi_level_per_eV_per_atom": 0.53, "unenhanced_sommerfeld_coefficient_mJ_per_K2_per_mol_of_atoms": 1.26, "density_g_per_cm3": 5.95, "volume_Å3_per_atom": 29.45, "magnetic_order": "none", "formation_energy_with_spin_orbit_eV_per_atom": -1.347, "band_gap_with_spin_orbit_eV": 0.0, "states_at_fermi_level_with_spin_orbit_per_eV_per_atom": 0.51, "dimensions_of_bonding": 3, "is_polar": false, "nearest_neighbours_Å": {"La–N": 2.14, "Sb–Sb": 2.78, "La–Sb": 3.17}, "neighbours": {"La1": "3 N (1 at 2.37 and 2 at 2.52 Å), 5 Sb (1 at 3.36, 2 at 3.50 and 2 at 3.77 Å) and 5 La (2 at 3.73, 1 at 3.80 and 2 at 3.88 Å)", "La2": "1 N at 2.14 Å, 4 Sb (2 at 3.17 and 2 at 3.38 Å) and 3 La (1 at 3.80 and 2 at 3.88 Å)", "Sb1": "6 La (4 at 3.17 and 2 at 3.36 Å)", "Sb2": "1 Sb at 2.78 Å and 4 La (2 at 3.38 and 2 at 3.50 Å) [2 more La at 3.77 Å]", "N": "4 La (1 at 2.14, 1 at 2.37 and 2 at 2.52 Å) [NLa₄ tetrahedron, uneven bonds, angles 99 to 118°]"}, "lowest_mixture_of_other_formulas": [{"formula": "La2SbN", "space_group": "P4/nmm", "share_of_atoms": 0.889, "formation_energy_eV_per_atom": -1.608, "structure_is_by_analogy": true}, {"formula": "Sb", "share_of_atoms": 0.111}], "energy_above_that_mixture_meV_per_atom": 88}, "structure": {"cell": {"a": 14.603, "b": 4.323, "c": 10.299, "beta": 125.38}, "sites": [["La", "4i", 0.1221, 0, 0.3941], ["La", "4i", 0.305, 0, 0.8471], ["Sb", "2a", 0, 0, 0], ["Sb", "4i", 0.4136, 0, 0.3384], ["N", "4i", 0.3039, 0, 0.638]], "relaxed_in": "r²SCAN+rVV10", "before_relaxation": {"source": "a calculated one from the Alexandria database", "space_group": "C2/m", "cell": {"a": 14.846, "b": 4.304, "c": 10.61, "beta": 126.13}, "sites": [["La", "4i", 0.1225, 0, 0.393], ["La", "4i", 0.3037, 0, 0.8391], ["Sb", "2a", 0, 0, 0], ["Sb", "4i", 0.4149, 0, 0.3387], ["N", "4i", 0.303, 0, 0.6354]]}}, "notes_on_the_results": {"notes": ["Through its 3 N, La1 shares edges with 2 La, and corners with 5 La (La–N–La 112 to 118°). Through its 1 N, La2 shares corners with 3 La (La–N–La 112 to 115°). That count leaves out Sb.", "No lower state came from starting with parallel or opposed spins."], "on_the_method": {"known_error": "On compounds with a large volume per atom in our tests, it missed measured formation enthalpies by 0.06 eV per atom and volumes by 1.7% on average. Its competing phases and elements may have used any of our builds. Put on one zero, their energies agreed within 0.13 meV per atom in nine of ten, but about one magnetic run in fifty ended in another state."}}, "run_times": {"relaxation_and_ground_state": ["The learned potential PET-MAD, first guess at the structure, which DFT may not use (9 atoms): 12 s on 4 vCPUs (Intel Xeon).", "r²SCAN+rVV10 single point, 4 runs (9 atoms): from 10 s (135 k-points, light settings) to 20 s (40 k-points, spin-polarised) on 4 vCPUs (AMD EPYC), summing to 58 s.", "r²SCAN+rVV10 single point, 9 runs: from 8 s (9 atoms, 135 k-points, spin-polarised, light settings) to 20 s (18 atoms, 72 k-points, spin-polarised, light settings) on 16 vCPUs (AMD EPYC), summing to 2.1 min.", "r²SCAN+rVV10 relaxation (9 atoms, 160 k-points, 7 steps): 17 s on 16 vCPUs (AMD EPYC).", "r²SCAN+rVV10 single point with band energies (9 atoms, 200 k-points, bands at 241 k-points): 20 s on 16 vCPUs (AMD EPYC).", "r²SCAN+rVV10 single point with density of states (9 atoms, 81 k-points, 648-point k-mesh for the density of states): 10 s on 16 vCPUs (AMD EPYC).", "r²SCAN+rVV10+SOC single point with density of states (9 atoms, 81 k-points, 648-point k-mesh for the density of states): 40 s on 16 vCPUs (AMD EPYC).", "Together these used 62 vCPU-minutes."]}}